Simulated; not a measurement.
{"formula": "HfO2", "space_group": "Fm-3m", "property": "barrier to an ion's migration", "of": {"ion": "O", "charge": -2, "mechanism": "vacancy", "path": "the easiest"}, "method": {"name": "a search for hops in the learned potential PET-MAD, which gave no path to be calculated in r²SCAN", "program": "UPET 0.3.1 and ASE 3.30", "known_error": "For doubly charged ions in crystals without moments we have compared only four barriers with measurements, which plain r²SCAN missed by 0.1 to 0.3 eV, three of them too low."}, "notes": ["Within one search, any second potential only recalculates the energies, with no atom moved, and its figures aren't given here.", "The values leave out spin–orbit coupling.", "The remaining notes are on the crystal's structure and ground state.", "The gap in r²SCAN is typically 20 to 30% too narrow, by our tests."], "values": {"barrier_eV": null}, "structure": {"cell": {"a": 5.058}, "sites": [["Hf", "4a", 0, 0, 0], ["O", "8c", 0.25, 0.25, 0.25]], "relaxed_in": "r²SCAN", "starting_structure": "a calculated one from the Materials Project"}, "ground_state": {"method": "r²SCAN", "program": "dft", "energy_above_hull_meV_per_atom": 81, "magnetic_order": "none"}, "notes_on_the_results": {"notes": ["No barrier is given, since the perfect crystal is unstable in the learned potential PET-MAD: relaxed from small random shifts, its atoms end up to 0.2 Å from their sites, and its energy falls by 26 meV per atom, which is too far for the search to follow hops between those sites. That rests on structures that the potential relaxed and DFT didn't.", "The remaining notes are on the crystal's structure and ground state.", "The crystal lies 81 meV per atom above another structure of this formula, a measured one (COD 1528988) in space group P2_1/c."]}, "run_times": {"this_property": ["The learned potential PET-MAD, relaxations and nudged elastic bands for a vacancy's hops, unfinished (47 atoms): 42 s on 16 vCPUs (AMD EPYC)."]}}